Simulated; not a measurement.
{"formula": "CrPd2Pt5", "space_group": "I4/mmm", "property": "electric field gradients and quadrupole couplings", "method": {"name": "r²SCAN", "program": "our DFT code", "known_error": "In our tests on 74 crystals, none a known magnet or with a U, 83 quadrupole couplings lay typically 10% from the measured ones, but small ones can be far off, and in four salts with nearly degenerate d orbitals Fe's Mössbauer splittings were mostly 1.6 to 3 times too large."}, "notes": ["The gradients are for atoms at rest. Vzz is the tensor's principal value of largest size. A coupling is the size of eQVzz/h, for the isotope's tabulated quadrupole moment Q (Stone, IAEA, INDC(NDS)-0833, 2021). A site's number counts its element's sites in the structure's order. The gradients are calculated with harder PAW data than usual, which can change the gradients at elements other than Pt by about a tenth.", "Spin–orbit coupling is left out, which can move the gradients at and beside Pt. In our tests it moved some heavy elements' by next to nothing, and Bi's in Bi₂Se₃ by over half.", "The gradients are those of the magnetic state, whose order, uneven filling of the orbitals or slight distortion can give a site a gradient or an asymmetry that the structure's symmetry forbids. Where it makes a site's atoms differ, the largest is given. An NQR line leaves out the hyperfine field of that order, which would split it.", "The remaining notes are on the crystal's structure and ground state.", "r²SCAN can give a metal moments that are too large, or that the real one lacks, and can choose the wrong order."], "caution": "Some of these results are doubtful; see the notes after them.", "structure": {"cell": {"a": 3.91, "c": 15.649}, "sites": [["Cr", "2a", 0, 0, 0], ["Pd", "4e", 0, 0, 0.2527], ["Pt", "2b", 0, 0, 0.5], ["Pt", "8g", 0, 0.5, 0.1213]], "relaxed_in": "r²SCAN", "starting_structure": "a guess, made by putting other elements into another crystal's structure, and relaxing or resizing it with learned potentials"}, "values": {"sites": {"Cr": {"Vzz_1e21_V_per_m2": 1.43, "asymmetry": 0.28, "isotope": "53Cr", "quadrupole_coupling_size_MHz": 5.19, "highest_NQR_line_MHz": 2.63}, "Pd": {"Vzz_1e21_V_per_m2": -0.67, "asymmetry": 0.64, "isotope": "105Pd", "quadrupole_coupling_size_MHz": 10.7, "highest_NQR_line_MHz": 3.01}}}, "ground_state": {"method": "r²SCAN", "program": "our DFT code", "energy_above_hull_meV_per_atom": 0, "magnetic_order": "antiferromagnetic", "kind_of_order_is_decided_in_this_method": false}, "notes_on_the_results": {"notes": ["At Pt1, a coarser mesh of k-points changes the gradient by 14%.", "At Pt2, a coarser mesh of k-points changes the gradient by 10%.", "By Löwdin's projections, Pt1's d orbitals hold 8.91 electrons, and dxy + dx²−y² − (dxz + dyz)/2 − dz² is +0.12, with z along the axis of Vzz; Pt2's d orbitals hold 8.96 electrons, and dxy + dx²−y² − (dxz + dyz)/2 − dz² is +0.08, with z along the axis of Vzz. These counts move charge from anions to cations, so they compare only between sites with like neighbours, and to about 0.03 electron. A positive imbalance makes Vzz more positive, but uneven p orbitals, which aren't counted, often outweigh it.", "The gradient at Pd, Pt1 and Pt2 is what is left of large parts that cancel. In our repeats of gradients over 0.3 × 10²¹ V/m² that passed our other checks, our DFT code's and VASP's sizes differed by over a quarter at 3 of 36 sites of Pd and 12 of 55 of Pt.", "At Cr and Pd, a coarser mesh of k-points may change the gradient by up to a quarter, or by 0.04 × 10²¹ V/m² where it is small.", "The remaining notes are on the crystal's structure and ground state.", "The magnetic order is undecided, since the lowest states are too close to rank with confidence."]}, "run_times": {"this_property": ["Our DFT code, r²SCAN single point with electric field gradients, 2 runs (16 atoms, spin-polarised, 800 eV cutoff): 67 s (400 k-points) and 3.5 min (768 k-points) on 16 vCPUs (AMD EPYC).", "Our DFT code, r²SCAN single point (16 atoms, 400 k-points, spin-polarised): 75 s on 16 vCPUs (AMD EPYC).", "Together these used 94 vCPU-minutes."]}}